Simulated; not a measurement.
{"formula": "ThPuO4", "space_group": "R-3m", "property": "relaxed structure and formation energy", "method": {"name": "r²SCAN", "program": "dft", "known_error": "On compounds of Pa to Cm in our tests, with or without rVV10, it missed over 50 measured formation enthalpies by 0.07 to 0.08 eV per atom and 147 volumes by 2.2% on average."}, "notes": ["A learned potential took the relaxation's first steps, and DFT finished it. No distortion of lower symmetry was looked for, except any that an order of spins or orbitals brings, so the crystal may be unstable against one.", "The values with spin–orbit coupling rest on a further run, with no atom moved and the spins started along c. All the others leave it out. With Pa to Cm we haven't tested the coupling's effect on the formation energy against measurement, and it can differ much between functionals and between programs.", "The hull is built from a list of measured and predicted phases of these elements, in the same method. Most of those were relaxed by a learned potential and then loosely by DFT, which in a few left the potential's cell as it was.", "In our tests the cohesive energies of Th to Cm missed by up to 1 eV per atom.", "The density takes Pu's mass number as 244.", "A label such as O1 counts that element's sites, in the structure's order.", "The formation energy is relative to fcc Th, distorted δ-Pu (not its usual form, antiferromagnetic in r²SCAN, unlike the real metal) and O₂ molecules.", "A partly filled 5f shell has several states in r²SCAN, and a calculation can end in one that is up to 0.1 eV per atom above the lowest, with another gap and another ranking of the magnetic orders.", "The moments on plutonium are the spins alone, without the orbital moment, which opposes the spin and is usually as large or larger. The real moments on plutonium, and their order, may be quite different, or they may vanish.", "Thorium and plutonium have no stable isotopes, so this crystal is radioactive.", "With spin–orbit coupling a gap in r²SCAN is usually too narrow, so it needn't be nearer the real one than the gap without.", "r²SCAN can choose the wrong magnetic order, or give one to a crystal that really has none."], "caution": "Some of these results are doubtful; see the notes after them.", "structure": {"cell": {"a": 3.871, "c": 19.294}, "sites": [["Th", "3a", 0, 0, 0], ["Pu", "3b", 0, 0, 0.5], ["O", "6c", 0, 0, 0.1275], ["O", "6c", 0, 0, 0.3772]], "relaxed_in": "r²SCAN", "before_relaxation": {"source": "a calculated one from the Alexandria database", "space_group": "R-3m", "cell": {"a": 3.882, "c": 19.269}, "sites": [["Th", "3a", 0, 0, 0], ["Pu", "3b", 0, 0, 0.5], ["O", "6c", 0, 0, 0.1275], ["O", "6c", 0, 0, 0.377]]}}, "values": {"formation_energy_eV_per_atom": -3.871, "energy_above_hull_meV_per_atom": 16, "cohesive_energy_eV_per_atom": 7.29, "band_gap_eV": 1.32, "gap_is_direct": false, "least_direct_gap_eV": 1.43, "density_g_per_cm3": 10.74, "volume_Å3_per_atom": 13.91, "magnetic_order": "ferromagnetic", "kind_of_order_is_decided_in_this_method": false, "net_moment_μB_per_formula_unit": 4.0, "formation_energy_with_spin_orbit_eV_per_atom": -3.884, "band_gap_with_spin_orbit_eV": 1.17, "dimensions_of_bonding": 3, "is_polar": false, "nearest_neighbours_Å": {"Pu–O": 2.36, "Th–O": 2.39}, "neighbours": {"Th": "8 O (6 at 2.39 and 2 at 2.46 Å) [ThO₈ cube]", "Pu": "8 O (6 at 2.36 and 2 at 2.37 Å) [PuO₈ cube]", "O1": "3 Pu at 2.36 Å and 1 Th at 2.46 Å", "O2": "1 Pu at 2.37 Å and 3 Th at 2.39 Å"}, "shortest_distances_of_other_pairs_Å": {"Th–Th": 3.87, "Pu–Pu": 3.87, "Th–Pu": 3.92}, "lowest_mixture_of_other_formulas": [{"formula": "PuO2", "space_group": "Fm-3m", "share_of_atoms": 0.5, "formation_energy_eV_per_atom": -3.581, "structure_is_from": "the Materials Project"}, {"formula": "ThO2", "space_group": "Fm-3m", "share_of_atoms": 0.5, "formation_energy_eV_per_atom": -4.194, "structure_is_from": "the Materials Project"}], "energy_above_that_mixture_meV_per_atom": 16}, "notes_on_the_results": {"notes": ["Opposed spins lay about as low or lower in the rougher runs, and that order may not have been relaxed in the structure by which parallel spins then gained, so the kind of order isn't decided.", "Through its 8 O, Th shares edges with 6 Th and 6 Pu. Through its 8 O, Pu shares edges with 6 Th and 6 Pu.", "Another structure of this formula, one built by analogy with a form of PaPuO₄, in space group I4_1/amd, lies 3 meV per atom above the crystal, which counts as a tie, and has nearly the same volume.", "Its orbitals stay ordered only under a strain of 1.5%, more than they cause, so that was kept, and its energy is a little above its minimum.", "A distortion to a lower symmetry strains the crystal by up to 1.1%, which is averaged out in the structure that is given. Before that averaging, Pu has 8 O (4 at 2.35, 2 at 2.37 and 2 at 2.38 Å).", "The band gap is indirect, from a point near k = (0.17, 0, 1.49) to a point near k = (0.3, 0.3, 1.39). Both edges of the gap belong to the majority spin. The least direct gap within one spin lies at the zone-boundary point k = (0.5, 0, 0.5). r²SCAN puts the filled 5f levels of plutonium too high and the empty ones too low, so the real gap may be much wider than r²SCAN's, as it was by 1.5 to 2 eV in our tests of three dioxides. Here k is in the reciprocal axes of the conventional cell."]}, "run_times": {"relaxation_and_ground_state": ["The learned potential PET-OMat, first guess at the structure, which DFT may not use (6 atoms): 8 s on 4 vCPUs (AMD EPYC).", "r²SCAN single point, 17 runs (spin-polarised): from 9 s (6 atoms, 108 k-points) to 5.2 min (6 atoms, 500 k-points) on 4 vCPUs (Intel Xeon), summing to 25 min.", "r²SCAN single point, 7 runs (spin-polarised): from 13 s (12 atoms, 240 k-points) to 4.0 min (12 atoms, 100 k-points, light settings) on 16 vCPUs, summing to 9.6 min.", "r²SCAN relaxation, 4 runs (spin-polarised): from 17 s (12 atoms, 54 k-points, 6 steps) to 49 s (12 atoms, 60 k-points, 8 steps) on 16 vCPUs, summing to 2.4 min.", "r²SCAN relaxation (6 atoms, 108 k-points, spin-polarised, 8 steps): 2.2 min on 4 vCPUs (Intel Xeon).", "r²SCAN single point with band energies, 2 runs (6 atoms, 500 k-points, spin-polarised): 36 s (bands at 185 k-points) and 80 s (bands at 59 k-points) on 16 vCPUs.", "r²SCAN single point with band energies, 2 runs (6 atoms, spin-polarised): 22 s (75 k-points, bands at 19 k-points) and 2.6 min (500 k-points, bands at 17 k-points) on 4 vCPUs (Intel Xeon).", "r²SCAN+SOC single point with band energies (6 atoms, 75 k-points, bands at 19 k-points): 3.1 min on 4 vCPUs (Intel Xeon).", "r²SCAN+SOC single point with band energies (6 atoms, 75 k-points, with a search for the band edges over many further k-points): 2.9 min on 16 vCPUs (Intel Xeon).", "Together these used 6.7 vCPU-hours."]}}